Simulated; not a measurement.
{"material": "Mo(110) on YOF(0001) (rhombohedral oxyfluoride structure)", "family": "metal films on oxides and halides", "design": {"metal": "Mo(110)", "substrate": "YOF(0001)"}, "interface": "Mo(110) on YOF(0001) (rhombohedral oxyfluoride structure)", "metal_structure": "bcc", "model": "A clean film on a clean face, at 0 K. It is strained to a common cell with at least six of its atoms to a layer, and never to a smaller one or a multiple of that, even where the two lattices match, so it usually meets the face at many different sites. The work of adhesion is the work to part them, or twice the metal's surface energy if that is less. The contact angle follows from it by the Young–Dupré equation.", "method": "r²SCAN+rVV10 with PAW at 450 eV, in the DFT code. The learned potential PET-MAD searched for the face's reconstruction and the film's placing, and DFT relaxed the lowest that it found, with the ceramic's lower half held and the film's outer layers rigid. There is no dipole correction. Each material's crystal and surface energy, and an insulator's band edges, were calculated once beforehand, and aren't among this design's timed runs.", "check_against_measurements": {"summary": "The work of adhesion was compared with published wetting, mostly read at second hand (Harding 1970, Ogino 1973, Li 1992, Gladkikh 2015, and others). Nearly all is of liquid drops, whose works were divided by 0.78, the median ratio of the liquids' measured tensions to the calculated surface energies. On 46 pairs, changes were 0.73 J/m² off, against 0.84 for predicting none, but changes of substrate alone were no better than predicting none, and Fe, Co and Ni on silica came out about 1 J/m² too low. So the least change is supported only for a change of metal. A single contact angle, fitted to all pairs, does better, at 0.60. Pairs that reacted in the laboratory were left out, though some are allowed here, such as Ti on MgO. The angle was not scored, and the height and the barrier are unchecked. Three pairs that were found later, on Y₂O₃ and BaTiO₃, were missed by 0.4 to 0.6 J/m², and leave those figures nearly as they are. Only 16 of the listed crystals were compared, so the rest are unchecked, as are films of Sb, Bi and compounds.", "properties": {"work of adhesion": {"bar": "missed, with an error in a change of 0.73 J/m² where at most 0.45 was allowed, and 73% of signs right where 80% were needed", "least_change_taken_as_resolved": "0.8 J/m²"}}, "failed": {"a work of adhesion's change between two substrates": "an error in a change of 0.68 J/m², against a bar of 0.45 and 0.60 for predicting no change"}}, "work_of_adhesion_J_per_m2": 0.62, "work_to_part_J_per_m2": 0.62, "work_to_part_before_sides_relax_J_per_m2": 0.76, "work_to_part_by_PET_MAD_J_per_m2": 0.31, "given_back_as_sides_relax_J_per_m2": {"film": 0.09, "ceramic": 0.05}, "contact_angle_degrees": 145, "metal_surface_energy_J_per_m2": 3.37, "ceramic_surface_energy_mean_of_both_faces_J_per_m2": 0.68, "first_layer_above_highest_ceramic_atom_angstrom": 2.37, "first_layer_to_nearest_ceramic_atom": {"Mo–F": {"least_angstrom": 2.3, "mean_angstrom": 2.77, "film_atoms": 11, "film_atoms_near_the_least": 5, "near_means_within_angstrom": 0.35}, "Mo–Y": {"least_angstrom": 3.57, "mean_angstrom": 3.75, "film_atoms": 11, "film_atoms_near_the_least": 10, "near_means_within_angstrom": 0.35}, "Mo–O": {"least_angstrom": 4.03, "mean_angstrom": 4.26, "film_atoms": 11, "film_atoms_near_the_least": 8, "near_means_within_angstrom": 0.35}}, "in_the_top_angstrom_of_a_cell_of_the_bare_face": "1 F", "area_angstrom2": 74.5, "film_principal_strains": [0.0165, -0.0467], "angle_as_laid_between_film_shortest_in_plane_bond_and_face_shortest_repeat_degrees": 6.6, "k_mesh": [4, 2, 1], "electron_barrier_with_HSE06_edges_eV": 2.67, "ceramic_HSE06_gap_on_its_mesh_eV": 6.66, "barrier_range_over_the_middle_atoms_eV": 0.17, "barrier_definition": "The bulk's HSE06 conduction edge, lined up on the electrostatic potential at the slab's middle atoms, less the slab's r²SCAN+rVV10 Fermi level. The range is the span of those atoms' line-ups. That span is between single sites of a thin, relaxed slab, and isn't the mean's error. In 173 test designs the innermost atoms alone moved the mean by at most about 0.25 eV.", "bulk_HSE06_and_r2SCAN_edges_seconds_on_16_CPUs": 13, "crystals": ["YOF is indexed in R-3m, with a = 3.786 Å, c = 18.834 Å, as DFT relaxed it. It started from the Crystallography Open Database's entry 2106385, which PET-MAD relaxed first."], "structure_relaxed_by_PET_MAD": {"cell_angstrom": [[5.679, 3.279, 0.0], [-5.679, 9.836, 0.0], [0.0, 0.0, 31.298]], "elements": ["F", "F", "F", "F", "F", "F", "Y", "Y", "Y", "Y", "Y", "Y", "O", "O", "O", "O", "O", "O", "O", "O", "O", "O", "O", "O", "Y", "Y", "Y", "Y", "Y", "Y", "F", "F", "F", "F", "F", "F", "F", "F", "F", "F", "F", "F", "Y", "Y", "Y", "Y", "Y", "Y", "O", "O", "O", "O", "O", "O", "O", "O", "O", "O", "O", "O", "Y", "Y", "Y", "Y", "Y", "Y", "F", "F", "F", "F", "F", "F", "Mo", "Mo", "Mo", "Mo", "Mo", "Mo", "Mo", "Mo", "Mo", "Mo", "Mo", "Mo", "Mo", "Mo", "Mo", "Mo", "Mo", "Mo", "Mo", "Mo", "Mo", "Mo", "Mo", "Mo", "Mo", "Mo", "Mo", "Mo", "Mo", "Mo", "Mo", "Mo", "Mo", "Mo", "Mo", "Mo", "Mo", "Mo", "Mo", "Mo", "Mo", "Mo", "Mo", "Mo"], "positions_angstrom": [[1.892, 9.835, 5.5], [-1.894, 9.835, 5.5], [3.785, 6.556, 5.5], [-0.001, 6.556, 5.5], [-0.001, 13.114, 5.5], [1.892, 3.278, 5.5], [-1.894, 7.649, 6.562], [-0.0, 10.928, 6.562], [-0.0, 4.37, 6.562], [1.892, 7.649, 6.562], [-3.786, 10.928, 6.562], [3.786, 4.37, 6.562], [-0.001, 8.742, 7.126], [-3.787, 8.742, 7.126], [1.892, 5.464, 7.126], [-1.894, 5.464, 7.126], [-1.894, 12.021, 7.126], [-0.001, 2.185, 7.126], [-1.893, 7.65, 8.813], [-0.0, 10.928, 8.813], [-0.0, 4.371, 8.813], [1.893, 7.65, 8.813], [-3.786, 10.928, 8.813], [3.786, 4.371, 8.813], [-0.0, 8.743, 9.375], [-3.786, 8.743, 9.375], [1.893, 5.464, 9.375], [-1.893, 5.464, 9.375], [-1.893, 12.021, 9.375], [-0.0, 2.185, 9.375], [-3.786, 6.558, 10.426], [-1.893, 9.836, 10.426], [-1.893, 3.279, 10.426], [-0.0, 6.558, 10.426], [0.0, 0.0, 10.426], [1.893, 3.279, 10.426], [0.001, 8.737, 11.847], [-3.785, 8.73, 11.849], [1.886, 5.48, 11.837], [-1.899, 5.471, 11.847], [3.789, 2.171, 11.84], [-0.002, 2.191, 11.843], [1.9, 9.83, 12.866], [-1.9, 9.826, 12.85], [3.784, 6.557, 12.839], [0.002, 6.569, 12.857], [-0.01, 13.108, 12.833], [1.887, 3.28, 12.834], [-1.891, 7.646, 13.467], [0.0, 10.905, 13.448], [-0.002, 4.395, 13.438], [1.894, 7.651, 13.464], [-3.789, 10.923, 13.429], [3.769, 4.367, 13.408], [1.917, 9.829, 15.202], [-1.923, 9.825, 15.172], [3.809, 6.539, 15.125], [0.007, 6.581, 15.204], [-0.023, 13.114, 15.103], [1.87, 3.27, 15.133], [-1.888, 7.664, 15.716], [-0.013, 10.939, 15.674], [0.008, 4.365, 15.667], [1.932, 7.632, 15.708], [-3.82, 10.919, 15.658], [3.778, 4.364, 15.662], [-0.035, 8.883, 16.874], [-3.947, 8.78, 16.837], [1.95, 5.463, 16.777], [-1.803, 5.312, 16.807], [-1.948, 12.076, 16.736], [0.019, 2.092, 16.821], [2.67, 5.68, 18.938], [4.074, 7.802, 18.987], [1.605, 8.653, 19.151], [5.725, 9.83, 19.194], [3.188, 10.701, 19.232], [0.602, 11.628, 19.132], [4.734, 12.712, 19.008], [2.26, 13.607, 19.222], [-0.571, 14.645, 18.993], [3.756, 15.757, 18.922], [6.816, 6.806, 19.199], [3.182, 4.156, 21.289], [4.697, 6.213, 21.28], [2.158, 7.109, 21.292], [6.251, 8.305, 21.253], [3.676, 9.193, 21.335], [1.079, 10.119, 21.311], [5.231, 11.312, 21.33], [2.672, 12.211, 21.34], [0.053, 13.105, 21.27], [4.214, 14.316, 21.314], [1.628, 15.185, 21.254], [2.651, 5.635, 23.575], [4.2, 7.722, 23.575], [1.618, 8.616, 23.575], [5.749, 9.808, 23.575], [3.167, 10.702, 23.575], [0.586, 11.597, 23.575], [4.716, 12.789, 23.575], [2.135, 13.683, 23.575], [-0.447, 14.577, 23.575], [3.684, 15.77, 23.575], [6.781, 6.827, 23.575], [3.167, 4.145, 25.798], [4.716, 6.231, 25.798], [2.135, 7.126, 25.798], [6.265, 8.318, 25.798], [3.684, 9.212, 25.798], [1.102, 10.106, 25.798], [5.232, 11.298, 25.798], [2.651, 12.193, 25.798], [0.07, 13.087, 25.798], [4.2, 14.279, 25.798], [1.618, 15.173, 25.798]]}, "structure_relaxed_by_DFT": {"cell_angstrom": [[5.679, 3.279, 0.0], [-5.679, 9.836, 0.0], [0.0, 0.0, 31.298]], "elements": ["F", "F", "F", "F", "F", "F", "Y", "Y", "Y", "Y", "Y", "Y", "O", "O", "O", "O", "O", "O", "O", "O", "O", "O", "O", "O", "Y", "Y", "Y", "Y", "Y", "Y", "F", "F", "F", "F", "F", "F", "F", "F", "F", "F", "F", "F", "Y", "Y", "Y", "Y", "Y", "Y", "O", "O", "O", "O", "O", "O", "O", "O", "O", "O", "O", "O", "Y", "Y", "Y", "Y", "Y", "Y", "F", "F", "F", "F", "F", "F", "Mo", "Mo", "Mo", "Mo", "Mo", "Mo", "Mo", "Mo", "Mo", "Mo", "Mo", "Mo", "Mo", "Mo", "Mo", "Mo", "Mo", "Mo", "Mo", "Mo", "Mo", "Mo", "Mo", "Mo", "Mo", "Mo", "Mo", "Mo", "Mo", "Mo", "Mo", "Mo", "Mo", "Mo", "Mo", "Mo", "Mo", "Mo", "Mo", "Mo", "Mo", "Mo", "Mo", "Mo"], "positions_angstrom": [[1.892, 9.835, 5.5], [-1.894, 9.835, 5.5], [3.785, 6.556, 5.5], [-0.001, 6.556, 5.5], [-0.001, 13.114, 5.5], [1.892, 3.278, 5.5], [-1.894, 7.649, 6.562], [-0.0, 10.928, 6.562], [-0.0, 4.37, 6.562], [1.892, 7.649, 6.562], [-3.786, 10.928, 6.562], [3.786, 4.37, 6.562], [-0.001, 8.742, 7.126], [-3.787, 8.742, 7.126], [1.892, 5.464, 7.126], [-1.894, 5.464, 7.126], [-1.894, 12.021, 7.126], [-0.001, 2.185, 7.126], [-1.893, 7.65, 8.813], [-0.0, 10.928, 8.813], [-0.0, 4.371, 8.813], [1.893, 7.65, 8.813], [-3.786, 10.928, 8.813], [3.786, 4.371, 8.813], [-0.0, 8.743, 9.375], [-3.786, 8.743, 9.375], [1.893, 5.464, 9.375], [-1.893, 5.464, 9.375], [-1.893, 12.021, 9.375], [-0.0, 2.185, 9.375], [-3.786, 6.558, 10.426], [-1.893, 9.836, 10.426], [-1.893, 3.279, 10.426], [0.0, 6.558, 10.426], [0.0, 0.0, 10.426], [1.893, 3.279, 10.426], [-0.006, 8.733, 11.802], [-3.788, 8.73, 11.804], [1.879, 5.474, 11.791], [-1.905, 5.468, 11.802], [3.78, 2.171, 11.793], [-0.012, 2.188, 11.795], [1.894, 9.827, 12.852], [-1.91, 9.824, 12.842], [3.776, 6.554, 12.822], [-0.011, 6.563, 12.854], [-0.017, 13.103, 12.816], [1.871, 3.275, 12.826], [-1.895, 7.645, 13.432], [-0.009, 10.906, 13.399], [-0.01, 4.389, 13.398], [1.881, 7.642, 13.416], [-3.802, 10.927, 13.389], [3.756, 4.359, 13.366], [1.901, 9.818, 15.122], [-1.942, 9.837, 15.11], [3.801, 6.534, 15.058], [-0.004, 6.56, 15.165], [-0.034, 13.111, 15.044], [1.85, 3.271, 15.102], [-1.912, 7.661, 15.715], [-0.023, 10.934, 15.643], [-0.018, 4.358, 15.66], [1.91, 7.638, 15.672], [-3.83, 10.912, 15.648], [3.768, 4.361, 15.62], [-0.076, 8.872, 16.737], [-3.925, 8.74, 16.681], [2.023, 5.493, 16.748], [-1.864, 5.283, 16.708], [-1.934, 12.111, 16.693], [-0.041, 2.054, 16.73], [2.687, 5.682, 19.009], [4.2, 7.824, 19.05], [1.655, 8.671, 19.206], [5.791, 9.842, 19.189], [3.223, 10.741, 19.24], [0.649, 11.615, 19.135], [4.798, 12.751, 19.029], [2.236, 13.685, 19.242], [-0.433, 14.632, 19.014], [3.778, 15.759, 18.966], [6.829, 6.868, 19.201], [3.236, 4.174, 21.283], [4.744, 6.254, 21.279], [2.194, 7.143, 21.314], [6.31, 8.343, 21.303], [3.732, 9.226, 21.34], [1.127, 10.157, 21.337], [5.277, 11.342, 21.337], [2.714, 12.235, 21.344], [0.091, 13.137, 21.292], [4.262, 14.326, 21.307], [1.674, 15.211, 21.303], [2.697, 5.668, 23.567], [4.246, 7.754, 23.567], [1.664, 8.648, 23.567], [5.795, 9.84, 23.567], [3.213, 10.735, 23.567], [0.632, 11.629, 23.567], [4.762, 12.821, 23.567], [2.181, 13.716, 23.567], [-0.401, 14.61, 23.567], [3.73, 15.802, 23.567], [6.827, 6.86, 23.567], [3.213, 4.177, 25.79], [4.762, 6.264, 25.79], [2.181, 7.158, 25.79], [6.311, 8.35, 25.79], [3.73, 9.244, 25.79], [1.148, 10.139, 25.79], [5.278, 11.331, 25.79], [2.697, 12.225, 25.79], [0.116, 13.119, 25.79], [4.246, 14.312, 25.79], [1.664, 15.206, 25.79]]}, "run_times": ["search of a film's placings with PET-MAD (116 atoms): 98 s on 16 vCPUs (AMD EPYC).", "r²SCAN+rVV10 relaxation of a slab, 5 runs (44 to 116 atoms): 25 to 377 s each on 16 vCPUs (AMD EPYC).", "r²SCAN+rVV10 levels of a slab (116 atoms): 53 s on 16 vCPUs (AMD EPYC)."]}